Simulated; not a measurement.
{"formula": "C14H19NO4S", "space_group": "P2_1", "property": "electric field gradients and quadrupole couplings", "method": {"name": "r²SCAN+rVV10", "program": "dft", "known_error": "In our tests on 74 crystals, 83 quadrupole couplings of various elements lay typically 10% from the measured ones, and within 25% four times in five, though small ones can be far off."}, "notes": ["The gradients are for atoms at rest. Vzz is the tensor's principal value of largest size. A coupling is the size of eQVzz/h, for the isotope's tabulated quadrupole moment Q (Stone, IAEA, INDC(NDS)-0833, 2021). A site's number counts its element's sites in the structure's order.", "Our tests had no ²H, and no ¹⁴N in a molecule. Where water or a CH₃, NH₃ or NH₄ group turns, a measured coupling is an average, and can be far smaller.", "The remaining notes are on the crystal's structure and ground state.", "In a crystal of molecules, the gap in r²SCAN+rVV10 was typically 35 to 45% narrower than by G₀W₀ in our tests."], "caution": "Some of these results are doubtful; see the notes after them.", "structure": {"cell": {"a": 6.029, "b": 13.215, "c": 8.597, "beta": 93.75}, "sites": [["C", "2a", -0.0085, 0, 0.2875], ["C", "2a", 0.109, 0.3688, 0.536], ["C", "2a", 0.0962, 0.8217, 0.4514], ["C", "2a", 0.1456, 0.7256, 0.5416], ["C", "2a", 0.1615, 0.4573, 0.6179], ["C", "2a", 0.1668, 0.6039, 0.1051], ["C", "2a", 0.1954, 0.9528, 0.272], ["C", "2a", 0.2468, 0.8639, 0.3532], ["C", "2a", 0.3, 0.8832, 0.7831], ["C", "2a", 0.306, 0.0385, 0.654], ["C", "2a", 0.3157, 0.3414, 0.9619], ["C", "2a", 0.3404, 0.6443, 1.0039], ["C", "2a", 0.3357, 0.3013, 0.1273], ["C", "2a", 0.4177, 0.7817, 0.8156], ["H", "2a", 0.075, 0.5426, 0.0449], ["H", "2a", 0.047, 0.5703, 0.7732], ["H", "2a", 0.0258, 0.7145, 0.6301], ["H", "2a", 0.1297, 0.6598, 0.4642], ["H", "2a", 0.0487, 0.6619, 0.1357], ["H", "2a", 0.1256, 0.7539, 0.9269], ["H", "2a", 0.1421, 0.3598, 0.9314], ["H", "2a", 0.1406, 0.0228, 0.6014], ["H", "2a", 0.2285, 0.336, 0.4616], ["H", "2a", 0.249, 0.5709, 0.2098], ["H", "2a", 0.279, 0.1595, 0.0937], ["H", "2a", 0.2976, 0.0854, 0.7576], ["H", "2a", 0.2744, 0.3581, 0.2055], ["H", "2a", 0.3216, 0.4933, 0.6076], ["H", "2a", 0.3148, 0.9859, 0.1978], ["H", "2a", 0.4079, 0.8285, 0.3441], ["H", "2a", 0.3698, 0.2855, 0.8789], ["H", "2a", 0.4135, 0.4104, 0.9507], ["H", "2a", 0.4082, 0.0733, 0.5692], ["O", "2a", 0.1198, 0.9029, 0.8294], ["O", "2a", 0.2009, 0.2147, 0.1451], ["O", "2a", 0.4155, 0.9444, 0.6971], ["O", "2a", 0.4791, 0.1001, 0.004], ["N", "2a", 0.2865, 0.7303, 0.9264], ["S", "2a", 0.427, 0.7108, 0.6303]], "relaxed_in": "r²SCAN+rVV10", "starting_structure": "a measured one from the Crystallography Open Database"}, "values": {"sites": {"C1": {"Vzz_1e21_V_per_m2": 2.92, "asymmetry": 0.13}, "C2": {"Vzz_1e21_V_per_m2": 2.97, "asymmetry": 0.11}, "C3": {"Vzz_1e21_V_per_m2": 2.63, "asymmetry": 0.55}, "C4": {"Vzz_1e21_V_per_m2": 2.42, "asymmetry": 0.35}, "C5": {"Vzz_1e21_V_per_m2": 3.01, "asymmetry": 0.12}, "C6": {"Vzz_1e21_V_per_m2": 0.99, "asymmetry": 0.07}, "C7": {"Vzz_1e21_V_per_m2": 3.1, "asymmetry": 0.06}, "C8": {"Vzz_1e21_V_per_m2": 2.82, "asymmetry": 0.15}, "C9": {"Vzz_1e21_V_per_m2": 3.2, "asymmetry": 0.89}, "C10": {"Vzz_1e21_V_per_m2": 5.32, "asymmetry": 0.03}, "C11": {"Vzz_1e21_V_per_m2": 0.67, "asymmetry": 0.42}, "C12": {"Vzz_1e21_V_per_m2": 3.74, "asymmetry": 0.53}, "C13": {"Vzz_1e21_V_per_m2": 3.18, "asymmetry": 0.85}, "C14": {"Vzz_1e21_V_per_m2": -2.25, "asymmetry": 0.74}, "H1": {"Vzz_1e21_V_per_m2": 2.76, "asymmetry": 0.02, "isotope": "2H", "quadrupole_coupling_size_MHz": 0.19, "highest_NQR_line_MHz": 0.144}, "H2": {"Vzz_1e21_V_per_m2": 2.91, "asymmetry": 0.05, "isotope": "2H", "quadrupole_coupling_size_MHz": 0.201, "highest_NQR_line_MHz": 0.153}, "H3": {"Vzz_1e21_V_per_m2": 2.6, "asymmetry": 0.05, "isotope": "2H", "quadrupole_coupling_size_MHz": 0.18, "highest_NQR_line_MHz": 0.137}, "H4": {"Vzz_1e21_V_per_m2": 2.73, "asymmetry": 0.04, "isotope": "2H", "quadrupole_coupling_size_MHz": 0.189, "highest_NQR_line_MHz": 0.143}, "H5": {"Vzz_1e21_V_per_m2": 2.8, "asymmetry": 0.05, "isotope": "2H", "quadrupole_coupling_size_MHz": 0.194, "highest_NQR_line_MHz": 0.148}, "H6": {"Vzz_1e21_V_per_m2": 3.19, "asymmetry": 0.21, "isotope": "2H", "quadrupole_coupling_size_MHz": 0.22, "highest_NQR_line_MHz": 0.177}, "H7": {"Vzz_1e21_V_per_m2": 2.79, "asymmetry": 0.02, "isotope": "2H", "quadrupole_coupling_size_MHz": 0.193, "highest_NQR_line_MHz": 0.145}, "H8": {"Vzz_1e21_V_per_m2": 2.73, "asymmetry": 0.11, "isotope": "2H", "quadrupole_coupling_size_MHz": 0.189, "highest_NQR_line_MHz": 0.146}, "H9": {"Vzz_1e21_V_per_m2": 2.81, "asymmetry": 0.07, "isotope": "2H", "quadrupole_coupling_size_MHz": 0.194, "highest_NQR_line_MHz": 0.149}, "H10": {"Vzz_1e21_V_per_m2": 2.83, "asymmetry": 0.04, "isotope": "2H", "quadrupole_coupling_size_MHz": 0.195, "highest_NQR_line_MHz": 0.148}, "H11": {"Vzz_1e21_V_per_m2": 3.05, "asymmetry": 0.18, "isotope": "2H", "quadrupole_coupling_size_MHz": 0.211, "highest_NQR_line_MHz": 0.167}, "H12": {"Vzz_1e21_V_per_m2": 2.71, "asymmetry": 0.08, "isotope": "2H", "quadrupole_coupling_size_MHz": 0.187, "highest_NQR_line_MHz": 0.144}, "H13": {"Vzz_1e21_V_per_m2": 2.66, "asymmetry": 0.05, "isotope": "2H", "quadrupole_coupling_size_MHz": 0.184, "highest_NQR_line_MHz": 0.14}, "H14": {"Vzz_1e21_V_per_m2": 2.86, "asymmetry": 0.04, "isotope": "2H", "quadrupole_coupling_size_MHz": 0.197, "highest_NQR_line_MHz": 0.15}, "H15": {"Vzz_1e21_V_per_m2": 2.82, "asymmetry": 0.07, "isotope": "2H", "quadrupole_coupling_size_MHz": 0.195, "highest_NQR_line_MHz": 0.15}, "H16": {"Vzz_1e21_V_per_m2": 2.86, "asymmetry": 0.06, "isotope": "2H", "quadrupole_coupling_size_MHz": 0.198, "highest_NQR_line_MHz": 0.151}, "H17": {"Vzz_1e21_V_per_m2": 2.83, "asymmetry": 0.03, "isotope": "2H", "quadrupole_coupling_size_MHz": 0.196, "highest_NQR_line_MHz": 0.148}, "H18": {"Vzz_1e21_V_per_m2": 2.73, "asymmetry": 0.03, "isotope": "2H", "quadrupole_coupling_size_MHz": 0.189, "highest_NQR_line_MHz": 0.143}, "H19": {"Vzz_1e21_V_per_m2": 2.79, "asymmetry": 0.1, "isotope": "2H", "quadrupole_coupling_size_MHz": 0.193, "highest_NQR_line_MHz": 0.149}, "O1": {"Vzz_1e21_V_per_m2": -14.7, "asymmetry": 0.04, "isotope": "17O", "quadrupole_coupling_size_MHz": 9.12, "highest_NQR_line_MHz": 2.74}, "O2": {"Vzz_1e21_V_per_m2": 15.4, "asymmetry": 1.0, "isotope": "17O", "quadrupole_coupling_size_MHz": 9.55, "highest_NQR_line_MHz": 2.53}, "O3": {"Vzz_1e21_V_per_m2": 15.6, "asymmetry": 0.38, "isotope": "17O", "quadrupole_coupling_size_MHz": 9.68, "highest_NQR_line_MHz": 2.83}, "O4": {"Vzz_1e21_V_per_m2": -14.0, "asymmetry": 0.4, "isotope": "17O", "quadrupole_coupling_size_MHz": 8.69, "highest_NQR_line_MHz": 2.53}, "N": {"Vzz_1e21_V_per_m2": -7.38, "asymmetry": 0.47, "Vzz_axis": "at 86° to the line to its nearest atom, an H", "isotope": "14N", "quadrupole_coupling_size_MHz": 3.65, "highest_NQR_line_MHz": 3.17}, "S": {"Vzz_1e21_V_per_m2": -27.9, "asymmetry": 0.57, "isotope": "33S", "quadrupole_coupling_size_MHz": 46.9, "highest_NQR_line_MHz": 24.7}}}, "ground_state": {"method": "r²SCAN+rVV10", "program": "dft", "energy_above_hull_meV_per_atom": 162, "magnetic_order": "none"}, "notes_on_the_results": {"notes": ["By Löwdin's projections, N's p orbital along the axis of Vzz holds 1.60 electrons, and the two across it 1.24 each on average. These counts move charge from anions to cations, so they compare only between sites with like neighbours, and to about 0.03 electron. In our tests such counts followed large changes of a gradient, but not always those of about 10%.", "Where the asymmetry is near 1, Vzz's sign and axis say little.", "The remaining notes are on the crystal's structure and ground state.", "Its volume ends 5% smaller than in the measured structure from which it began. The calculation leaves out thermal and zero-point expansion."]}, "run_times": {"this_property": ["r²SCAN+rVV10 single point with electric field gradients (78 atoms, 60 k-points): 70 s on 16 vCPUs (Intel Xeon).", "r²SCAN+rVV10 single point (78 atoms, 60 k-points): 1.8 min on 16 vCPUs (AMD EPYC).", "Together these used 47 vCPU-minutes."]}}